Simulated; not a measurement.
{"formula": "In4Sn4Bi3", "space_group": "P-1", "property": "relaxed structure and formation energy", "method": {"name": "r²SCAN+rVV10", "program": "dft"}, "notes": ["DFT took every step of the relaxation. No distortion of lower symmetry was looked for, except any that an order of spins or orbitals brings, so the crystal may be unstable against one.", "The values with spin–orbit coupling rest on a further run, with no atom moved. All the others leave it out.", "The hull is built from a list of measured and predicted phases of these elements, in the same method. Most of those were relaxed by a learned potential and then loosely by DFT, which in a few left the potential's cell as it was.", "Without spin–orbit coupling, which lowers free atoms of Tl, Pb, Bi and Po, the cohesive energy is too high.", "The states at the Fermi level are averaged over about 0.1 eV.", "A label such as In1 counts that element's sites, in the structure's order.", "The formation energy is relative to fcc In, grey Sn and rhombohedral Bi.", "Our list of phases has no other structure of this formula, so none was compared."], "caution": "Some of these results are doubtful; see the notes after them.", "structure": {"cell": {"a": 3.285, "b": 6.423, "c": 14.923, "alpha": 84.24, "beta": 95.89, "gamma": 89.53}, "sites": [["In", "2i", 0.1836, 0.4673, 0.367], ["In", "2i", 0.4497, 0.6262, 0.9101], ["Sn", "2i", -0.0913, 0.2812, 0.8143], ["Sn", "2i", 0.2691, 0.1798, 0.54], ["Bi", "1a", 0, 0, 0], ["Bi", "2i", 0.3592, 0.9056, 0.7258]], "relaxed_in": "r²SCAN+rVV10", "before_relaxation": {"source": "a calculated one from the Alexandria database", "space_group": "P-1", "cell": {"a": 3.197, "b": 6.833, "c": 15.345, "alpha": 80.45, "beta": 89.18, "gamma": 84.37}, "sites": [["In", "2i", 0.1538, 0.4692, 0.372], ["In", "2i", 0.2668, 0.6112, 0.9148], ["Sn", "2i", 0.0389, 0.2792, 0.8116], ["Sn", "2i", 0.3998, 0.1833, 0.5442], ["Bi", "1a", 0, 0, 0], ["Bi", "2i", 0.2867, 0.8943, 0.7274]]}}, "values": {"formation_energy_eV_per_atom": 0.047, "energy_above_hull_meV_per_atom": 69, "cohesive_energy_eV_per_atom": 2.87, "band_gap_eV": 0.0, "states_at_fermi_level_per_eV_per_atom": 0.47, "unenhanced_sommerfeld_coefficient_mJ_per_K2_per_mol_of_atoms": 1.12, "density_g_per_cm3": 8.32, "volume_Å3_per_atom": 28.32, "magnetic_order": "none", "formation_energy_with_spin_orbit_eV_per_atom": 0.051, "band_gap_with_spin_orbit_eV": 0.0, "states_at_fermi_level_with_spin_orbit_per_eV_per_atom": 0.47, "dimensions_of_bonding": 3, "is_polar": false, "nearest_neighbours_Å": {"In–In": 2.98, "In–Sn": 2.99, "In–Bi": 3.12, "Sn–Bi": 3.12}, "neighbours": {"In1": "4 Sn at 2.99 to 3.24 Å, 2 In at 3.28 Å and 2 Bi at 3.31 and 3.33 Å", "In2": "3 In (1 at 2.98 and 2 at 3.28 Å), 3 Bi (1 at 3.12, 1 at 3.28 and 1 at 3.32 Å) and 2 Sn at 3.20 and 3.21 Å", "Sn1": "3 In (1 at 2.99, 1 at 3.20 and 1 at 3.21 Å), 3 Bi (1 at 3.14, 1 at 3.28 and 1 at 3.32 Å) and 2 Sn at 3.28 Å", "Sn2": "3 In (1 at 3.01, 1 at 3.21 and 1 at 3.24 Å), 1 Bi at 3.12 Å and 4 Sn (1 at 3.15, 1 at 3.17 and 2 at 3.28 Å)", "Bi1": "2 Sn at 3.14 Å, 4 In (2 at 3.28 and 2 at 3.32 Å) and 2 Bi at 3.28 Å", "Bi2": "3 In (1 at 3.12, 1 at 3.31 and 1 at 3.33 Å), 3 Sn (1 at 3.12, 1 at 3.28 and 1 at 3.32 Å) and 2 Bi at 3.28 Å"}, "lowest_mixture_of_other_formulas": [{"formula": "InBi", "space_group": "F-43m", "share_of_atoms": 0.545, "formation_energy_eV_per_atom": -0.04, "structure_is_from": "the Materials Project"}, {"formula": "Sn", "share_of_atoms": 0.364}, {"formula": "In", "share_of_atoms": 0.091}], "energy_above_that_mixture_meV_per_atom": 69}, "notes_on_the_results": {"notes": ["The crystal's relaxation moved far from the starting structure.", "The InBi in the mixture lies 13 meV per atom below a measured form, which is in space group P4/nmm (COD 9008957).", "No lower state came from starting with parallel or opposed spins."], "on_the_method": {"known_error": "On compounds with a large volume per atom in our tests, it missed measured formation enthalpies by 0.06 eV per atom and volumes by 1.7% on average. Its competing phases and elements may have used any of our builds. Put on one zero, their energies agreed within 0.13 meV per atom in nine of ten, but about one magnetic run in fifty ended in another state."}}, "run_times": {"relaxation_and_ground_state": ["The learned potential PET-MAD, first guess at the structure, which DFT may not use (11 atoms): 18 s on 4 vCPUs (AMD EPYC).", "r²SCAN+rVV10 single point, 22 runs: from 7 s (11 atoms, 30 k-points, spin-polarised) to 29 s (22 atoms, 72 k-points, spin-polarised, light settings) on 16 vCPUs (AMD EPYC), summing to 5.7 min.", "r²SCAN+rVV10 relaxation, 7 runs (11 atoms): from 19 s (48 k-points, 9 steps) to 63 s (336 k-points, 7 steps) on 16 vCPUs (AMD EPYC), summing to 4.5 min.", "r²SCAN+rVV10 single point with band energies (11 atoms, 168 k-points, bands at 386 k-points): 28 s on 16 vCPUs (AMD EPYC).", "r²SCAN+rVV10 single point with density of states (11 atoms, 72 k-points, 576-point k-mesh for the density of states): 16 s on 16 vCPUs (AMD EPYC).", "r²SCAN+rVV10+SOC single point with density of states (11 atoms, 72 k-points, 576-point k-mesh for the density of states): 80 s on 16 vCPUs (AMD EPYC).", "Together these used 3.3 vCPU-hours."]}}